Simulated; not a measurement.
{"formula": "Ba2CaIrO6", "space_group": "Fm-3m", "property": "electric field gradients and quadrupole couplings", "method": {"name": "r²SCAN", "program": "dft", "known_error": "In our tests on 74 crystals, none a known magnet or with a U, 83 quadrupole couplings lay typically 10% from the measured ones, but small ones can be far off, and in four salts with nearly degenerate d orbitals Fe's Mössbauer splittings were mostly 1.6 to 3 times too large."}, "notes": ["The gradients are for atoms at rest. Vzz is the tensor's principal value of largest size. A coupling is the size of eQVzz/h, for the isotope's tabulated quadrupole moment Q (Stone, IAEA, INDC(NDS)-0833, 2021).", "Spin–orbit coupling is left out, which can move the gradients at and beside Ir. In our tests it moved some heavy elements' by next to nothing, and Bi's in Bi₂Se₃ by over half.", "The gradients are those of the magnetic state, whose order, uneven filling of the orbitals or slight distortion can give a site a gradient or an asymmetry that the structure's symmetry forbids. Where it makes a site's atoms differ, the largest is given. An NQR line leaves out the hyperfine field of that order, which would split it.", "The remaining notes are on the crystal's structure and ground state.", "The magnetic orders were compared without spin–orbit coupling, which is strong on Ir, and can change which is lowest.", "r²SCAN can choose the wrong magnetic order, or give one to a crystal that really has none."], "caution": "The crystal's structure or ground state is in some doubt; see the notes after the results.", "values": {"sites": {"Ba": {"Vzz_1e21_V_per_m2": 0.43, "asymmetry": 0.0, "isotope": "137Ba", "quadrupole_coupling_size_MHz": 2.47, "highest_NQR_line_MHz": 1.23}, "Ca": {"Vzz_1e21_V_per_m2": 0.0}, "Ir": {"Vzz_1e21_V_per_m2": null}, "O": {"Vzz_1e21_V_per_m2": 6.55, "asymmetry": 0.0, "Vzz_axis": "along ⟨100⟩ (towards a neighbouring Ir)", "isotope": "17O", "quadrupole_coupling_size_MHz": 4.06, "highest_NQR_line_MHz": 1.22}}}, "structure": {"cell": {"a": 8.37}, "sites": [["Ba", "8c", 0.25, 0.25, 0.25], ["Ca", "4a", 0, 0, 0], ["Ir", "4b", 0.5, 0.5, 0.5], ["O", "24e", 0.2698, 0, 0]], "relaxed_in": "r²SCAN", "starting_structure": "a measured one from the Crystallography Open Database"}, "ground_state": {"method": "r²SCAN", "program": "dft", "energy_above_hull_meV_per_atom": 0, "magnetic_order": "antiferromagnetic"}, "notes_on_the_results": {"notes": ["In 10²¹ V/m², Vzz comes out as +0.01 (asymmetry 0.00) at Ir. That isn't given as a value, since this run lacks the harder PAW data that we use for that element.", "By Löwdin's projections, O's p orbital along the axis of Vzz holds 1.54 electrons, and the two across it 1.69 each on average. These counts move charge from anions to cations, so they compare only between sites with like neighbours, and to about 0.03 electron. So small an imbalance says little about the gradient.", "The remaining notes are on the crystal's structure and ground state.", "Without a U, the gap in r²SCAN of a compound with moments on an open d shell can be several times too narrow."]}, "run_times": {"this_property": ["r²SCAN single point with electric field gradients (20 atoms, 150 k-points, spin-polarised): 13 s on 16 vCPUs (AMD EPYC).", "r²SCAN single point (20 atoms, 150 k-points, spin-polarised): 21 s on 16 vCPUs (AMD EPYC).", "Together these used 9.1 vCPU-minutes."]}}